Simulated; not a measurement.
{"formula": "C2H12F6N6Zr", "space_group": "P-1", "property": "Bader charges", "method": {"name": "r²SCAN+rVV10, with Bader's analysis of the density", "program": "our DFT code", "known_error": "In our tests on over 100 crystals, our DFT code's and VASP's mean charges of an element differed by 0.01 e in the median, and by about 0.3 e at most, in perchlorates, where our DFT code's match a calculation with all the electrons."}, "notes": ["A Bader charge is not an oxidation state: in a salt it's usually smaller, and in an alloy it also counts how the atoms share the space.", "Our own script averages the atoms' charges, and gives any maximum of the density on a bond between two like atoms of a non-metal or metalloid to those atoms.", "The remaining notes are on the crystal's structure and ground state.", "In a crystal of molecules, the gap in r²SCAN+rVV10 was typically 35 to 45% narrower than by G₀W₀ in our tests."], "caution": "The crystal's structure or ground state is in some doubt; see the notes after the results.", "structure": {"cell": {"a": 8.028, "b": 8.363, "c": 9.782, "alpha": 103.09, "beta": 108.13, "gamma": 118.72}, "sites": [["Zr", "2i", -0.0072, 0.3427, 0.3322], ["C", "2i", 0.2249, 0.35, 0.9236], ["C", "2i", 0.3376, 0.0413, 0.3418], ["N", "2i", 0.213, 0.9954, 0.4107], ["N", "2i", 0.1894, 0.2127, 0.9791], ["N", "2i", 0.1968, 0.4908, 0.9807], ["N", "2i", 0.2902, 0.3481, 0.8139], ["N", "2i", 0.3891, 0.9183, 0.2919], ["N", "2i", 0.4031, 0.2065, 0.3174], ["H", "2i", 0.1792, 0.0934, 0.4489], ["H", "2i", 0.1781, 0.8823, 0.4442], ["H", "2i", 0.1145, 0.2025, 0.0467], ["H", "2i", 0.1906, 0.0934, 0.9291], ["H", "2i", 0.1841, 0.5082, 0.0821], ["H", "2i", 0.2724, 0.2196, 0.7552], ["H", "2i", 0.2952, 0.4397, 0.761], ["H", "2i", 0.2503, 0.6095, 0.9535], ["H", "2i", 0.3384, 0.7923, 0.3111], ["H", "2i", 0.4841, 0.029, 0.7303], ["H", "2i", 0.4021, 0.3172, 0.3842], ["H", "2i", 0.4891, 0.7516, 0.7242], ["F", "2i", -0.0876, 0.1782, 0.107], ["F", "2i", 0.1004, 0.6445, 0.4784], ["F", "2i", 0.1961, 0.9534, 0.7026], ["F", "2i", 0.233, 0.5396, 0.2973], ["F", "2i", 0.2825, 0.6794, 0.7819], ["F", "2i", 0.2327, 0.3544, 0.4937]], "relaxed_in": "r²SCAN+rVV10", "starting_structure": "a calculated one from the Materials Project"}, "values": {"mean_charges_e": {"Zr": 2.87, "C": 1.84, "N": -1.31, "H": 0.5, "F": -0.77}, "mean_basin_volumes_Å3": {"Zr": 9.6, "C": 4.2, "N": 16.2, "H": 2.7, "F": 15.2}}, "ground_state": {"method": "r²SCAN+rVV10", "program": "our DFT code", "energy_above_hull_meV_per_atom": 0, "magnetic_order": "none"}, "notes_on_the_results": {"notes": ["The basins leave out 2% of the cell, where the density is under 0.001 electrons per bohr³.", "The remaining notes are on the crystal's structure and ground state.", "The crystal's relaxation moved far from the starting structure."]}, "run_times": {"this_property": ["Our DFT code, r²SCAN+rVV10 single point with Bader charges (54 atoms, 100 k-points): 81 s on 16 vCPUs (Intel Xeon)."]}}